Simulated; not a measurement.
{"material": "amorphous Sc₁O₁.₂₉N₀.₁₄ on GaN", "family": "amorphous insulators on GaN and silicon carbide", "design": {"channel": "GaN", "host": "Sc", "guest": null, "share": 0.1, "nitrogen": 0.1}, "what": "band alignment of amorphous Sc₁O₁.₂₉N₀.₁₄ on GaN(0001)", "method": "The line-up is the mean of 9 stacks in r²SCAN, and the insulator's edges are the median of 6 vibrating cells in dielectric-dependent PBE0. All were quenched with the learned potential PET-MAD. The channel's edges are HSE06's, with spin–orbit coupling. The code is our DFT code, but for the channel's lattice and spin–orbit shift and the permittivity, which are VASP's. The interfaces are abrupt, with no interlayer. A stack has a gap if r²SCAN gives it over 0.3 eV at its one k-point. The others are averaged in, and the barriers are unsound if they are the majority. VASP is version 6.6.1, in our patched build r9 for the channel, and our patched build r10 for the permittivity. Stacks and cells of the glass are tested by their structures, with limits of our own, and those that fail are left out of the means. A stack fails if no chain of bonds leads through its insulator, if it holds a molecule of N₂, or if it partly crystallised. A cell of the glass fails for either of the last two reasons, and also counts as partly crystallised if neighbouring cations' bond-order vectors q₆ overlap by over 0.5 on average. One with a bond between two anions is also run in r²SCAN on 2×2×2 k-points, and fails unless it has a gap of at least 0.5 eV there. Any that fail several tests are counted under only one. The method's own check against measurements was made without these tests. In 1 of the 6 cells of the glass that count, the conduction edge passes over a different number of empty levels in the snapshot than at rest, so its shift with the vibrations is partly a change of level. PET-MAD gives forces in two ways, as the gradient of its energy and by a quicker direct prediction, which needn't agree with it. The glass alone was quenched with the gradient. The stacks, and the glasses in the method's own check against measurements, were quenched with the direct forces. On average, the middles of the stacks' films are 82% as dense as the glass. The optical permittivity is from r²SCAN in VASP.", "check_against_measurements": {"summary": "Barriers for holes were compared with 18 photoemission values from three groups, mostly of simple oxides on GaN. A change of insulator within one group's values was 0.63 eV off, against 1.03 eV for predicting no change, but among the metal oxides alone it was hardly better than predicting no change. Barriers for electrons failed the same check (1.6 eV off, no better than no change), and oxynitrides, the interface's own dipole and the other properties are unchecked.", "properties": {"barrier for holes": {"bar": "missed, with an error in a change of 0.63 eV, where 0.5 was allowed and predicting no change gives 1.03", "least_change_taken_as_resolved": "0.65 eV"}}, "failed": {"barrier for electrons": "an error in a change of 1.63 eV, against a bar of 0.50 and 1.60 for predicting no change"}}, "known_limit": "Against 12 measured cases on GaN and SiC, ten of this method's conduction edges were within about 0.8 eV, as often high as low. MgO's was about 3 eV too low, and that of an oxide of Al and Ti 1.5 eV too high. So a change in the barrier for electrons between insulators was no better than predicting none.", "caveats": ["By our own rule, a cell is partly crystallised if its cations' strongest Bragg peak is over half a perfect crystal's. Glassy ones have 0.15 to 0.4 of it, and some lie between.", "The hybrid's gaps of these glasses can miss those of real films by about 2 eV either way. Silica's is 9.9 eV against a measured 8.9 (Afanas'ev and Stesmans, 2000), and MgO's barriers on GaN are 2.3 eV for holes and 0.1 for electrons, against a measured 1.2 and 2.8 (Supardan and colleagues, 2019)."], "percent_of_stacks_with_a_gap": 100.0, "channel_gap_ev": 3.154, "values": {"electron_barrier_ev": 1.486, "hole_barrier_ev": 0.197, "insulator_gap_ev": 4.837, "density_g_cm3": 3.642, "optical_permittivity": 4.44}, "standard_errors_of_sampling": {"electron_barrier_ev": 0.137, "hole_barrier_ev": 0.149, "insulator_gap_ev": 0.082, "density_g_cm3": 0.033, "optical_permittivity": 0.056}, "tests_of_the_structures": {"stacks": {"calculated": 10, "passed": 9, "partly_crystallised": 1}, "cells_of_the_glass": {"calculated": 6, "passed": 6}}, "definitions": "The barrier for holes is the channel's valence edge less the insulator's, and that for electrons is the insulator's conduction edge less the channel's. By our own rule, the glass's valence edge passes over one filled level for every 20 anions, which in oxides usually puts it 0.2 to 0.7 eV under the highest, and with nitrogen can put it further. Its conduction edge passes over up to as many empty levels that are spread over fewer than ten atoms.", "run_times": ["r²SCAN and HSE06 on the channel's crystal in our DFT code (4 atoms): 11 s on 16 vCPUs (Intel Xeon).", "melt and quench of the insulator on the channel with PET-MAD, 10 runs (291 atoms): 1,000 to 2,315 s each on 16 vCPUs (AMD EPYC, Intel Xeon).", "r²SCAN relaxation of the stack in our DFT code, 10 runs (381 atoms): 334 to 837 s each on 16 vCPUs (AMD EPYC, Intel Xeon).", "melt, quench and vibrations of the glass with PET-MAD, on its energy's gradient, 6 runs (107 atoms): 2,991 to 4,789 s each on 4 vCPUs (AMD EPYC).", "r²SCAN relaxation of the glass in our DFT code, 6 runs (107 atoms): 149 to 299 s each on 16 vCPUs (AMD EPYC, Intel Xeon).", "levels of the glass in our DFT code, once with HSE06 and twice with dielectric-dependent PBE0, 6 runs (107 atoms): 268 to 497 s each on 16 vCPUs (AMD EPYC, Intel Xeon)."]}